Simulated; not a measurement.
{"material": "amorphous SiO₂/largely crystalline HfO₂ with an oxide layer of 75% Li and 25% V", "family": "dipole layers between amorphous silica and largely crystalline hafnia", "design": {"dopant": "V", "codopant": "Li", "share": 75}, "added_cations_1e14_per_cm2": {"Li": 5.44, "V": 1.81}, "method": "Learned potentials made this structure. NEP89 quenched the two films, and PET-MAD relaxed them, and then, with every mass set to 25 u, melted the middle of the stack at 5000 K, held it at 3200 K for 4.5 ps, cooled it to 1400 K in 9 ps and then to 100 K, and relaxed it. r²SCAN at 500 eV (PAW, Γ point, dipole correction) then relaxed it for up to 12 steps, towards 0.12 eV/Å. Atoms tagged 0 stayed where the potentials put them, and those tagged 2 moved as one body. The undoped stacks' and crystalline oxides' values were calculated beforehand in the DFT code, with the same PAW files. A threshold shift is the vacuum step of a blank, which is the same stack with a layer of HfO₂, less this stack's.", "check_against_measurements": "This method missed its check: for six elements, differences between mean shifts were 0.32 V off, where 0.25 was allowed and predicting no change gives 0.44. That supports a large change's direction, and not its size. The other quantities are unchecked. No measured shift was compared for Li. No measured shift was compared for V.", "limits": "There is no silicon channel, gate metal or fixed charge, and the layer was put at the interface by hand. The potentials have no explicit long-range electrostatics. PET-MAD's energies favour large dipoles more than r²SCAN's do, so it probably exaggerates differences between layers. The slab's free faces can set its gap. The melt's height is fixed by an assumed volume for each oxide, which the added thickness mostly repeats.", "note": "This is one small glass. Its step scatters from glass to glass by 0.6 to 1.2 V, depending on the layer, so only the mean of many is a prediction. A state's shares are as the DFT code divides it among the atoms, and another division would give other shares.", "zero_of_the_shifts": "The blank only adds HfO₂ to HfO₂, which should shift nothing, yet its vacuum step lies 0.26 ± 0.05 V from that of the stack with no layer, for an unknown cause. So the zero of these shifts is unsure by about that much, and those from the blank were mostly more negative than the measured ones.", "threshold_shift_of_all_cells_V": {"mean": -0.813, "standard_error": 0.087, "cells": 126, "mean_from_the_stack_with_no_layer": -0.547}, "r2SCAN": {"vacuum_step_hafnia_less_silica_eV": -0.814, "slab_gap_eV": 2.476, "highest_filled_state_shares": {"Si": 0.04, "O": 0.93, "Hf": 0.01, "V": 0.0, "Li": 0.02}, "lowest_empty_state_shares": {"Si": 0.02, "O": 0.29, "Hf": 0.0, "V": 0.69, "Li": 0.01}, "threshold_shift_V": -0.591, "largest_force_left_eV_per_angstrom": 0.154, "dopants": {"Li": {"effective_coordination_number": 2.94, "oxygen_bond_angstrom": 1.976, "share_of_its_oxygens_on_Si": 0.65, "share_of_its_oxygens_on_Hf": 0.41}, "V": {"effective_coordination_number": 3.84, "oxygen_bond_angstrom": 1.726, "share_of_its_oxygens_on_Si": 0.62, "share_of_its_oxygens_on_Hf": 0.25}}, "Si_O_Si_bridges": 41, "oxygens_on_one_Si": 14, "O_O_bonds": 0}, "structure_from_the_learned_potentials": {"cell_angstrom": [10.5, 10.5, 28.0], "elements": "Si O Si O O Si Si O Si O O O O Si O Si O O O O Si O Si O O Si Si Si O O O O Si O O Si O O O Si O O O Si O Si O O O O O O O Si Si O O O O O O O Si Si Si O Si O O Si O O O Hf O O O Hf Hf O Hf O O O O O O O O O O Hf O O O Hf O O O Hf O O O O O Hf O O O Hf O Hf O Hf Hf O Hf O O O O O Hf Hf O Hf Hf O O O Hf O Hf Hf O O Hf O O O Hf O Hf Hf O O V O O Li Li O O Li V Li Li Li O O", "tags": "0000110001101111111110100001111010101101010011010100110011100000000011001221112122121221222111111121221122212212212212111222111122122112212221111111111111111111", "positions_angstrom": [[4.75, 7.036, 8.63], [2.42, 5.132, 5.884], [0.911, 1.338, 6.149], [9.968, 1.146, 5.38], [8.799, 2.916, 10.987], [7.953, 6.315, 9.039], [4.015, 5.354, 6.262], [6.361, 6.863, 8.84], [9.177, 10.267, 5.813], [0.057, 10.096, 12.15], [4.805, 3.875, 15.438], [8.077, 5.046, 7.983], [1.374, 2.502, 17.048], [3.561, 1.154, 10.465], [5.91, 4.981, 13.18], [9.075, 7.158, 13.9], [2.848, 4.771, 10.571], [8.91, 7.674, 12.287], [4.668, 0.515, 9.458], [0.993, 8.982, 9.838], [2.162, 3.64, 9.577], [4.184, 5.686, 7.871], [2.75, 6.368, 10.667], [8.884, 2.545, 8.095], [4.571, 6.675, 5.474], [6.017, 2.934, 6.237], [1.333, 4.062, 6.478], [7.51, 1.96, 10.978], [1.722, 6.537, 9.376], [8.77, 5.619, 13.35], [2.12, 0.501, 10.627], [9.097, 10.41, 7.453], [10.221, 3.584, 11.438], [2.568, 8.235, 5.493], [3.331, 2.553, 9.706], [8.727, 3.839, 7.122], [0.165, 7.405, 14.262], [7.204, 1.247, 9.551], [7.56, 3.459, 6.032], [8.863, 6.097, 11.728], [10.188, 4.301, 6.484], [6.215, 2.725, 11.507], [1.618, 2.688, 5.643], [0.97, 7.788, 8.846], [9.333, 7.161, 9.08], [0.633, 10.345, 10.728], [4.386, 8.223, 7.57], [0.01, 3.251, 12.957], [6.209, 0.022, 7.489], [9.97, 0.634, 9.837], [0.701, 8.116, 7.311], [10.209, 9.089, 5.292], [0.822, 3.147, 10.33], [4.868, 2.236, 15.771], [6.171, 10.5, 5.859], [0.667, 1.459, 7.749], [7.683, 5.804, 10.654], [3.833, 2.567, 17.176], [4.079, 7.138, 10.11], [5.818, 1.536, 5.397], [7.659, 10.104, 5.283], [1.819, 3.884, 7.999], [4.148, 8.184, 5.947], [5.887, 1.155, 8.598], [1.2, 8.951, 6.007], [4.926, 4.071, 5.844], [9.696, 1.158, 8.339], [5.078, 9.391, 5.358], [10.138, 5.238, 11.224], [6.09, 4.053, 14.395], [1.77, 10.483, 6.019], [5.759, 2.565, 7.808], [6.166, 1.923, 16.803], [4.326, 2.464, 22.293], [0.325, 9.468, 20.704], [6.66, 6.059, 17.097], [3.881, 0.991, 15.429], [5.304, 9.4, 18.582], [6.991, 7.714, 21.19], [1.461, 7.771, 18.987], [4.328, 5.963, 22.292], [3.182, 0.715, 22.715], [9.187, 9.598, 16.901], [5.624, 7.713, 22.662], [3.89, 9.374, 17.012], [0.327, 5.966, 20.704], [5.576, 9.467, 20.706], [9.463, 4.242, 18.728], [0.372, 4.214, 22.659], [8.101, 2.464, 20.901], [8.104, 5.965, 20.899], [2.682, 4.298, 17.502], [6.715, 7.755, 19.013], [5.868, 2.272, 14.192], [4.17, 4.239, 18.935], [5.306, 5.994, 18.578], [1.468, 0.687, 18.991], [3.863, 5.956, 17.106], [8.432, 4.215, 22.712], [0.015, 6.008, 18.554], [5.573, 2.466, 20.706], [3.184, 7.716, 22.714], [9.167, 5.976, 16.935], [4.162, 7.705, 18.841], [0.322, 2.464, 20.702], [9.577, 2.464, 22.289], [3.181, 4.215, 22.717], [6.714, 4.073, 18.862], [5.623, 4.214, 22.662], [9.58, 9.464, 22.293], [6.629, 9.472, 17.027], [9.576, 5.964, 22.29], [0.375, 0.716, 22.661], [7.978, 4.374, 17.209], [1.74, 4.215, 21.188], [2.854, 9.466, 20.902], [2.736, 0.664, 17.29], [5.576, 5.964, 20.705], [4.221, 1.099, 11.963], [1.366, 9.503, 16.935], [1.458, 4.216, 19.074], [8.434, 0.717, 22.717], [4.328, 9.465, 22.291], [6.99, 0.715, 21.191], [1.393, 5.946, 17.113], [0.08, 9.498, 18.552], [7.953, 7.739, 17.161], [9.419, 0.703, 18.852], [2.851, 2.466, 20.904], [2.854, 5.964, 20.902], [5.271, 2.455, 18.683], [5.624, 0.716, 22.664], [1.74, 0.714, 21.187], [2.724, 7.665, 17.312], [9.415, 7.773, 18.658], [8.102, 9.465, 20.908], [1.742, 7.715, 21.188], [4.169, 0.673, 18.766], [8.433, 7.712, 22.716], [0.374, 7.716, 22.66], [6.99, 4.215, 21.188], [6.72, 0.753, 19.062], [7.934, 0.656, 17.433], [10.5, 2.47, 18.535], [8.208, 7.793, 15.053], [2.334, 6.917, 12.129], [5.79, 1.089, 12.806], [1.928, 5.207, 14.294], [2.708, 7.625, 15.056], [1.582, 3.445, 13.75], [8.794, 9.7, 12.139], [7.461, 0.701, 12.079], [5.7, 10.225, 13.666], [6.118, 4.601, 11.457], [1.843, 6.779, 13.901], [0.054, 9.087, 15.525], [4.836, 9.783, 15.357], [9.104, 3.912, 14.086], [8.878, 2.431, 17.067], [7.494, 4.047, 15.227]]}, "structure_after_r2SCAN": {"cell_angstrom": [10.5, 10.5, 28.0], "elements": "Si O Si O O Si Si O Si O O O O Si O Si O O O O Si O Si O O Si Si Si O O O O Si O O Si O O O Si O O O Si O Si O O O O O O O Si Si O O O O O O O Si Si Si O Si O O Si O O O Hf O O O Hf Hf O Hf O O O O O O O O O O Hf O O O Hf O O O Hf O O O O O Hf O O O Hf O Hf O Hf Hf O Hf O O O O O Hf Hf O Hf Hf O O O Hf O Hf Hf O O Hf O O O Hf O Hf Hf O O V O O Li Li O O Li V Li Li Li O O", "tags": "0000110001101111111110100001111010101101010011010100110011100000000011001221112122121221222111111121221122212212212212111222111122122112212221111111111111111111", "positions_angstrom": [[4.75, 7.036, 8.63], [2.42, 5.132, 5.884], [0.911, 1.338, 6.149], [9.968, 1.146, 5.38], [8.845, 3.067, 10.85], [7.965, 6.337, 8.98], [4.015, 5.354, 6.262], [6.361, 6.863, 8.84], [9.177, 10.267, 5.813], [0.066, 10.213, 12.219], [4.505, 4.518, 14.978], [8.077, 5.046, 7.983], [1.086, 3.192, 16.303], [3.541, 1.133, 10.38], [5.575, 5.521, 12.652], [9.085, 7.483, 13.561], [2.935, 4.764, 10.489], [9.025, 7.856, 11.906], [4.657, 0.477, 9.406], [0.902, 8.937, 9.898], [2.18, 3.635, 9.565], [4.184, 5.686, 7.871], [2.783, 6.348, 10.608], [8.884, 2.545, 8.095], [4.571, 6.675, 5.474], [6.017, 2.934, 6.237], [1.333, 4.062, 6.478], [7.536, 2.154, 10.85], [1.768, 6.545, 9.314], [8.756, 5.91, 13.159], [2.131, 0.432, 10.603], [9.097, 10.41, 7.453], [10.249, 3.69, 11.435], [2.568, 8.235, 5.493], [3.302, 2.503, 9.596], [8.727, 3.839, 7.122], [0.167, 7.614, 13.966], [7.217, 1.242, 9.535], [7.56, 3.459, 6.032], [8.964, 6.244, 11.523], [10.188, 4.301, 6.484], [6.215, 2.962, 11.229], [1.618, 2.688, 5.643], [0.97, 7.788, 8.846], [9.368, 7.157, 9.029], [0.621, 10.343, 10.754], [4.386, 8.223, 7.57], [-0.131, 3.414, 12.988], [6.209, 0.022, 7.489], [9.967, 0.634, 9.848], [0.701, 8.116, 7.311], [10.209, 9.089, 5.292], [0.892, 3.158, 10.408], [4.557, 2.856, 15.242], [6.171, 10.5, 5.859], [0.667, 1.459, 7.749], [7.749, 5.805, 10.556], [3.539, 3.182, 16.651], [4.094, 7.166, 10.102], [5.818, 1.536, 5.397], [7.659, 10.104, 5.283], [1.819, 3.884, 7.999], [4.148, 8.184, 5.947], [5.887, 1.155, 8.598], [1.2, 8.951, 6.007], [4.926, 4.071, 5.844], [9.696, 1.158, 8.339], [5.078, 9.391, 5.358], [10.238, 5.328, 11.135], [5.776, 4.674, 13.923], [1.77, 10.483, 6.019], [5.759, 2.565, 7.808], [5.862, 2.518, 16.253], [4.128, 3.163, 21.684], [0.128, 10.167, 20.096], [6.492, 6.771, 16.504], [3.496, 1.686, 14.823], [5.146, 10.104, 17.993], [6.794, 8.413, 20.581], [1.252, 8.515, 18.429], [4.13, 6.662, 21.683], [2.985, 1.414, 22.106], [9.025, 10.322, 16.273], [5.427, 8.412, 22.054], [3.723, 10.076, 16.426], [0.13, 6.665, 20.095], [5.378, 10.166, 20.097], [9.257, 4.922, 18.168], [0.175, 4.913, 22.05], [7.904, 3.163, 20.292], [7.906, 6.664, 20.29], [2.519, 5.049, 16.764], [6.528, 8.432, 18.43], [5.563, 2.895, 13.752], [3.986, 4.947, 18.251], [5.126, 6.698, 17.982], [1.244, 1.415, 18.365], [3.702, 6.713, 16.52], [8.234, 4.914, 22.103], [-0.179, 6.691, 17.973], [5.375, 3.165, 20.097], [2.986, 8.414, 22.105], [9.003, 6.63, 16.344], [3.978, 8.421, 18.297], [0.125, 3.162, 20.093], [9.38, 3.162, 21.68], [2.984, 4.914, 22.108], [6.508, 4.769, 18.286], [5.426, 4.912, 22.053], [9.382, 10.162, 21.684], [6.513, 10.136, 16.499], [9.379, 6.662, 21.681], [0.178, 1.414, 22.053], [7.768, 5.078, 16.679], [1.543, 4.914, 20.58], [2.656, 10.164, 20.293], [2.532, 1.304, 16.743], [5.378, 6.663, 20.096], [4.245, 1.185, 11.849], [1.19, 10.166, 16.319], [1.281, 4.879, 18.392], [8.236, 1.415, 22.108], [4.13, 10.164, 21.682], [6.793, 1.414, 20.582], [1.218, 6.738, 16.585], [-0.133, 10.202, 17.923], [7.793, 8.448, 16.565], [9.215, 1.42, 18.233], [2.653, 3.164, 20.295], [2.657, 6.662, 20.294], [5.026, 3.135, 18.106], [5.426, 1.415, 22.055], [1.542, 1.413, 20.578], [2.548, 8.389, 16.816], [9.222, 8.473, 18.049], [7.905, 10.164, 20.3], [1.545, 8.414, 20.579], [3.956, 1.333, 18.228], [8.236, 8.411, 22.107], [0.177, 8.415, 22.052], [6.792, 4.914, 20.579], [6.528, 1.448, 18.466], [7.74, 1.354, 16.826], [10.319, 3.182, 17.892], [8.19, 8.416, 14.466], [2.271, 6.897, 12.029], [5.776, 1.466, 12.666], [1.967, 5.455, 14.466], [2.684, 8.135, 14.554], [1.086, 3.557, 14.336], [8.717, 9.939, 12.029], [7.488, 1.032, 12.08], [5.771, 10.778, 13.754], [6.055, 4.844, 11.077], [1.812, 6.965, 13.765], [-0.03, 9.934, 14.666], [4.096, 10.334, 14.576], [8.848, 4.129, 13.922], [8.676, 3.147, 16.414], [7.157, 4.653, 14.762]]}, "run_times": ["melt and quench of 2 cells with the learned potential PET-MAD, 64 runs (160 atoms): 2,052 to 5,844 s each on 4 vCPUs (AMD EPYC, Intel Xeon).", "r²SCAN relaxation, 127 runs (160 atoms): 99 to 671 s each on 16 vCPUs (AMD EPYC, Intel Xeon).", "HSE06 single point, 4 runs (160 atoms): 463 to 882 s each on 16 vCPUs (AMD EPYC, Intel Xeon)."]}